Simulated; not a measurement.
{"formula": "Li3GaSiO5", "space_group": "Pna2_1", "property": "elastic stiffness", "method": {"name": "r²SCAN, from the stresses under strains of about 1% with the atoms relaxed, at 0 K", "program": "dft", "known_error": "In our tests of r²SCAN on semiconductors and insulators without moments, the bulk modulus was typically 6% from the measured one (167 crystals), and the shear modulus 4%, mostly too high (57)."}, "notes": ["The constants are the independent ones, in Voigt's notation, with x along a and y in the plane of a and b.", "The first three moduli are a polycrystal's, as Hill's means of Reuss's and Voigt's bounds, and they give the sound speeds and the Debye temperature. The hydrostatic bulk modulus is a single crystal's, in the limit of zero pressure. The minimum conductivity is Cahill's estimate of what vibrations alone would carry in the same solid fully disordered, at high temperature, and isn't the crystal's.", "An elastically stable crystal can still have unstable vibrations.", "The remaining notes are on the crystal's structure and ground state.", "The gap in r²SCAN is typically 20 to 30% too narrow, by our tests."], "values": {"bulk_modulus_GPa": 88.9, "shear_modulus_GPa": 52.3, "young_modulus_GPa": 131, "poisson_ratio": 0.25, "elastically_stable": true, "elastic_constants_GPa": {"C11": 163, "C12": 60.9, "C13": 52.6, "C22": 142, "C23": 50.3, "C33": 170, "C44": 57.9, "C55": 51.9, "C66": 49.7}, "density_g_per_cm3": 3.26, "hydrostatic_bulk_modulus_GPa": 88.7, "bulk_modulus_bounds_GPa": [88.7, 89.1], "shear_modulus_bounds_GPa": [52.1, 52.6], "universal_anisotropy_index": 0.06, "bulk_over_shear_modulus": 1.7, "young_moduli_along_x_y_z_GPa": [130, 113, 145], "linear_compressibilities_along_x_y_z_per_TPa": [3.38, 4.33, 3.56], "longitudinal_sound_speed_km_per_s": 6.98, "transverse_sound_speed_km_per_s": 4.01, "mean_sound_speed_km_per_s": 4.45, "debye_temperature_K": 613, "minimum_lattice_thermal_conductivity_W_per_m_K": 1.8}, "structure": {"cell": {"a": 5.376, "b": 15.544, "c": 4.846}, "sites": [["Li", "4a", 0.1647, 0.0053, 0], ["Li", "4a", 0.167, 0.593, 0.0032], ["Li", "4a", 0.1776, 0.1952, 0.0035], ["Ga", "4a", 0.1684, 0.8009, 0.0049], ["Si", "4a", 0.1665, 0.4024, 0.9997], ["O", "4a", 0.119, 0.6015, 0.4017], ["O", "4a", 0.1597, 0.2034, 0.4076], ["O", "4a", 0.1821, 0.3949, 0.3427], ["O", "4a", 0.1838, 0.9859, 0.3994], ["O", "4a", 0.1867, 0.8132, 0.3876]], "relaxed_in": "r²SCAN", "starting_structure": "a calculated one from the Materials Project"}, "ground_state": {"method": "r²SCAN", "program": "dft", "energy_above_hull_meV_per_atom": 0, "magnetic_order": "none"}, "run_times": {"this_property": ["r²SCAN relaxation in a fixed cell for the elastic constants, 7 runs (40 atoms, 50 k-points): from 22 s (2 steps) to 47 s (5 steps) on 16 vCPUs (AMD EPYC), summing to 4.2 min."]}}